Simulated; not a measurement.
{"formula": "GdSbBr6", "space_group": "C2", "property": "Bader charges", "method": {"name": "r²SCAN+rVV10, with Bader's analysis of the density", "program": "our DFT code", "known_error": "In our tests on over 100 crystals, our DFT code's and VASP's mean charges of an element differed by 0.01 e in the median, and by about 0.3 e at most, in perchlorates, where our DFT code's match a calculation with all the electrons."}, "notes": ["A Bader charge is not an oxidation state: in a salt it's usually smaller, and in an alloy it also counts how the atoms share the space.", "Our own script averages the atoms' charges, and gives any maximum of the density on a bond between two like atoms of a non-metal or metalloid to those atoms.", "The values leave out spin–orbit coupling.", "The remaining notes are on the crystal's structure and ground state.", "The gap of a halide in r²SCAN+rVV10 is typically 25 to 35% too narrow, by our tests.", "With spin–orbit coupling a gap in r²SCAN+rVV10 is usually too narrow, so it needn't be nearer the real one than the gap without.", "r²SCAN+rVV10 can choose the wrong magnetic order, or give one to a crystal that really has none."], "caution": "The crystal's structure or ground state is in some doubt; see the notes after the results.", "values": {"mean_charges_e": {"Gd": 1.99, "Sb": 1.43, "Br": -0.57}, "mean_basin_volumes_Å3": {"Gd": 17.0, "Sb": 20.2, "Br": 39.2}}, "structure": {"cell": {"a": 7.097, "b": 12.269, "c": 6.752, "beta": 110.35}, "sites": [["Gd", "2a", 0, 0, 0], ["Sb", "2a", 0, 0.3328, 0], ["Br", "4c", 0.2366, 0.1672, 0.2562], ["Br", "4c", 0.2444, 0.3376, 0.7501], ["Br", "4c", 0.2471, 0.9944, 0.7495]], "relaxed_in": "r²SCAN+rVV10", "starting_structure": "a calculated one from the Open Quantum Materials Database"}, "ground_state": {"method": "r²SCAN+rVV10", "program": "our DFT code", "energy_above_hull_meV_per_atom": 23, "magnetic_order": "ferromagnetic", "kind_of_order_is_decided_in_this_method": false}, "notes_on_the_results": {"notes": ["The remaining notes are on the crystal's structure and ground state.", "The magnetic order is undecided, since the lowest states are too close to rank with confidence."]}, "run_times": {"this_property": ["Our DFT code, r²SCAN+rVV10 single point with Bader charges (8 atoms, 160 k-points, spin-polarised): 63 s on 16 vCPUs (Intel Xeon)."]}}